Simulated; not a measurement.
{"series": "A free film of a compound in the phase polar orthorhombic (Pca2₁) with (100) faces, 6 layers of cations thick, at its crystal's own lattice, with 2 × (NH3 taken up) on each face of the cell", "what_changes": "the compound", "about": "These values are gathered from the members' own records, and the series may have further members that aren't given here. A pair of members is compared in the methods that have both. The methods disagree on it if two put it in opposite orders, each by more than any stated margin, and it's otherwise too close to tell if one is within that margin. Signs are counted likewise. A percentage is null where the mean size is within the margin. Agreement between methods doesn't show that they're right.", "quantities": [{"quantity": "the mean surface energy of its two faces, against free NH3 at 0 K, in J/m²", "methods_and_checks": ["Single points, in VASP unless another code is named, on r²SCAN+rVV10 structures that the learned potential PET-MAD searched, at 0 K with static nuclei. One-shot HSE06 is HSE06's energy and levels on r²SCAN+rVV10's orbitals, without self-consistency. r²SCAN+rVV10's adsorption energies of water, with no vibrations, against 10 heats measured on oxides' powders: 39% off on average (our mark is 25%), and 10 are too large in size; the changes between them are 59% off (mark 50%), and 26 of 33 go the right way. This missed our marks. r²SCAN+rVV10's adsorption energies of water and ammonia, with no vibrations, against 6 from thermal desorption off single faces of TiO2 and MgO: 24% off on average (our mark is 25%), and 5 are too large in size; the changes between them are 40% off (mark 50%), and 6 of 6 go the right way. This met our marks. r²SCAN+rVV10's surface energies with water, against 7 measured on powders: 62% off on average (our mark is 25%), and 0 are too large in size; the changes between them are 92% off (mark 50%), and 13 of 17 go the right way. This missed our marks. A search with twice the effort, from another seed, found a lower form, by over 0.02 J/m², in 3 of 34 films with an ending or moved ions that keep their phase. The largest gain was 0.09 J/m², or 8% of their mean surface energy. The records give the forms so found, but a film with no such start may have missed as much."], "members": [{"member": "HfO2", "note": "A film that we count as having left this phase is 0.07 J/m² lower in r²SCAN+rVV10. The first empty level of the film lies so near the vacuum's that it may be a state of the vacuum. The bare film that its change counts from is only metastable, 0.06 J/m² over one that has left the phase, in r²SCAN+rVV10.", "r²SCAN+rVV10": 0.617, "r²SCAN": 0.556, "PBEsol": 0.475, "LDA": 0.269, "one-shot HSE06": 0.611, "HSE06": 0.601}, {"member": "ZrO2", "note": "The first empty level of the film lies so near the vacuum's that it may be a state of the vacuum. The bare film that its change counts from is only metastable, 0.03 J/m² over one that has left the phase, in r²SCAN+rVV10.", "r²SCAN+rVV10": 0.523, "r²SCAN": 0.482, "PBEsol": 0.41, "LDA": 0.206, "one-shot HSE06": 0.564, "HSE06": 0.561}, {"member": "Hf0.5Zr0.5O2", "note": "The first empty level of the film lies so near the vacuum's that it may be a state of the vacuum. The bare film that its change counts from is only metastable, 0.04 J/m² over one that has left the phase, in r²SCAN+rVV10.", "r²SCAN+rVV10": 0.573, "r²SCAN": 0.527, "PBEsol": 0.444, "LDA": 0.229, "one-shot HSE06": 0.6, "HSE06": 0.594}], "agreement": {"margin": 0.02, "all methods": {"on_each_member's_sign": {"agree": 3, "disagree": 0}, "on_each_pair's_order": {"agree": 2, "disagree": 0, "too_close_to_tell": 1}}, "r²SCAN against r²SCAN+rVV10": {"on_each_member's_sign": {"agree": 3, "disagree": 0}, "on_each_pair's_order": {"agree": 3, "disagree": 0}, "mean_difference": -0.0493, "mean_absolute_difference_as_percent_of_the_mean_size": 8.6, "mean_absolute_difference_in_changes_between_members_as_percent_of_their_mean_size": 21.3}, "PBEsol against r²SCAN+rVV10": {"on_each_member's_sign": {"agree": 3, "disagree": 0}, "on_each_pair's_order": {"agree": 3, "disagree": 0}, "mean_difference": -0.128, "mean_absolute_difference_as_percent_of_the_mean_size": 22.4, "mean_absolute_difference_in_changes_between_members_as_percent_of_their_mean_size": 30.9}, "LDA against r²SCAN+rVV10": {"on_each_member's_sign": {"agree": 3, "disagree": 0}, "on_each_pair's_order": {"agree": 3, "disagree": 0}, "mean_difference": -0.336, "mean_absolute_difference_as_percent_of_the_mean_size": 58.9, "mean_absolute_difference_in_changes_between_members_as_percent_of_their_mean_size": 33.0}, "one-shot HSE06 against r²SCAN+rVV10": {"on_each_member's_sign": {"agree": 3, "disagree": 0}, "on_each_pair's_order": {"agree": 2, "disagree": 0, "too_close_to_tell": 1}, "mean_difference": 0.0207, "mean_absolute_difference_as_percent_of_the_mean_size": 4.3, "mean_absolute_difference_in_changes_between_members_as_percent_of_their_mean_size": 50.0}, "HSE06 against r²SCAN+rVV10": {"on_each_member's_sign": {"agree": 3, "disagree": 0}, "on_each_pair's_order": {"agree": 2, "disagree": 0, "too_close_to_tell": 1}, "mean_difference": 0.0143, "mean_absolute_difference_as_percent_of_the_mean_size": 4.4, "mean_absolute_difference_in_changes_between_members_as_percent_of_their_mean_size": 57.4}}}, {"quantity": "the film's energy over the compound's usual crystal, against free NH3 at 0 K, in meV per cation", "methods_and_checks": ["Single points, in VASP unless another code is named, on r²SCAN+rVV10 structures that the learned potential PET-MAD searched, at 0 K with static nuclei. One-shot HSE06 is HSE06's energy and levels on r²SCAN+rVV10's orbitals, without self-consistency. r²SCAN+rVV10's adsorption energies of water, with no vibrations, against 10 heats measured on oxides' powders: 39% off on average (our mark is 25%), and 10 are too large in size; the changes between them are 59% off (mark 50%), and 26 of 33 go the right way. This missed our marks. r²SCAN+rVV10's adsorption energies of water and ammonia, with no vibrations, against 6 from thermal desorption off single faces of TiO2 and MgO: 24% off on average (our mark is 25%), and 5 are too large in size; the changes between them are 40% off (mark 50%), and 6 of 6 go the right way. This met our marks. r²SCAN+rVV10's surface energies with water, against 7 measured on powders: 62% off on average (our mark is 25%), and 0 are too large in size; the changes between them are 92% off (mark 50%), and 13 of 17 go the right way. This missed our marks. A search with twice the effort, from another seed, found a lower form, by over 0.02 J/m², in 3 of 34 films with an ending or moved ions that keep their phase. The largest gain was 0.09 J/m², or 8% of their mean surface energy. The records give the forms so found, but a film with no such start may have missed as much."], "members": [{"member": "HfO2", "note": "A film that we count as having left this phase is 0.07 J/m² lower in r²SCAN+rVV10. The first empty level of the film lies so near the vacuum's that it may be a state of the vacuum. The bare film that its change counts from is only metastable, 0.06 J/m² over one that has left the phase, in r²SCAN+rVV10.", "r²SCAN+rVV10": 207.0, "r²SCAN": 207.9, "PBEsol": 184.7, "LDA": 119.2, "one-shot HSE06": 232.4, "HSE06": 230.5}, {"member": "ZrO2", "note": "The first empty level of the film lies so near the vacuum's that it may be a state of the vacuum. The bare film that its change counts from is only metastable, 0.03 J/m² over one that has left the phase, in r²SCAN+rVV10.", "r²SCAN+rVV10": 174.7, "r²SCAN": 179.0, "PBEsol": 162.0, "LDA": 95.2, "one-shot HSE06": 213.3, "HSE06": 212.8}, {"member": "Hf0.5Zr0.5O2", "note": "The first empty level of the film lies so near the vacuum's that it may be a state of the vacuum. The bare film that its change counts from is only metastable, 0.04 J/m² over one that has left the phase, in r²SCAN+rVV10.", "r²SCAN+rVV10": 190.7, "r²SCAN": 194.5, "PBEsol": 172.9, "LDA": 104.0, "one-shot HSE06": 225.2, "HSE06": 224.0}], "agreement": {"margin": 3.0, "all methods": {"on_each_member's_sign": {"agree": 3, "disagree": 0}, "on_each_pair's_order": {"agree": 3, "disagree": 0}}, "r²SCAN against r²SCAN+rVV10": {"on_each_member's_sign": {"agree": 3, "disagree": 0}, "on_each_pair's_order": {"agree": 3, "disagree": 0}, "mean_difference": 3.0, "mean_absolute_difference_as_percent_of_the_mean_size": 1.6, "mean_absolute_difference_in_changes_between_members_as_percent_of_their_mean_size": 10.5}, "PBEsol against r²SCAN+rVV10": {"on_each_member's_sign": {"agree": 3, "disagree": 0}, "on_each_pair's_order": {"agree": 3, "disagree": 0}, "mean_difference": -17.6, "mean_absolute_difference_as_percent_of_the_mean_size": 9.2, "mean_absolute_difference_in_changes_between_members_as_percent_of_their_mean_size": 29.7}, "LDA against r²SCAN+rVV10": {"on_each_member's_sign": {"agree": 3, "disagree": 0}, "on_each_pair's_order": {"agree": 3, "disagree": 0}, "mean_difference": -84.7, "mean_absolute_difference_as_percent_of_the_mean_size": 44.4, "mean_absolute_difference_in_changes_between_members_as_percent_of_their_mean_size": 25.7}, "one-shot HSE06 against r²SCAN+rVV10": {"on_each_member's_sign": {"agree": 3, "disagree": 0}, "on_each_pair's_order": {"agree": 3, "disagree": 0}, "mean_difference": 32.8, "mean_absolute_difference_as_percent_of_the_mean_size": 17.2, "mean_absolute_difference_in_changes_between_members_as_percent_of_their_mean_size": 40.9}, "HSE06 against r²SCAN+rVV10": {"on_each_member's_sign": {"agree": 3, "disagree": 0}, "on_each_pair's_order": {"agree": 3, "disagree": 0}, "mean_difference": 31.6, "mean_absolute_difference_as_percent_of_the_mean_size": 16.6, "mean_absolute_difference_in_changes_between_members_as_percent_of_their_mean_size": 45.2}}}, {"quantity": "the film's gap, in eV", "methods_and_checks": ["Single points, in VASP unless another code is named, on r²SCAN+rVV10 structures that the learned potential PET-MAD searched, at 0 K with static nuclei. One-shot HSE06 is HSE06's energy and levels on r²SCAN+rVV10's orbitals, without self-consistency. The crystals' ionisation energies in HSE06, one-shot or self-consistent, against 9 from photoemission on oxides and GaN: 7% off on average (our mark is 10%), and 3 are too large in size; the changes between them are 71% off (mark 50%), and 24 of 27 go the right way. This missed our marks. A search with twice the effort, from another seed, found a lower form, by over 0.02 J/m², in 3 of 34 films with an ending or moved ions that keep their phase. The largest gain was 0.09 J/m², or 8% of their mean surface energy. The records give the forms so found, but a film with no such start may have missed as much. With hydrogen on the faces, the levels depend on which of several nearly tied arrangements is lowest. In 33 of our first 94 watered films with several forms, those within 0.1 eV of each other differed by over 0.5 eV in the vacuum's step, and by up to 1.9 eV, or 30% of an ionisation energy. One-shot gaps are wider than self-consistent ones by 10% in TiO2, 32% in CeO2, and within 5% of them in our other compounds that had both."], "members": [{"member": "HfO2", "note": "A film that we count as having left this phase is 0.07 J/m² lower in r²SCAN+rVV10. The first empty level of the film lies so near the vacuum's that it may be a state of the vacuum. The bare film that its change counts from is only metastable, 0.06 J/m² over one that has left the phase, in r²SCAN+rVV10.", "r²SCAN+rVV10": 3.91, "one-shot HSE06": 4.54, "HSE06": 4.44}, {"member": "ZrO2", "note": "The first empty level of the film lies so near the vacuum's that it may be a state of the vacuum. The bare film that its change counts from is only metastable, 0.03 J/m² over one that has left the phase, in r²SCAN+rVV10.", "r²SCAN+rVV10": 3.97, "one-shot HSE06": 4.6, "HSE06": 4.51}, {"member": "Hf0.5Zr0.5O2", "note": "The first empty level of the film lies so near the vacuum's that it may be a state of the vacuum. The bare film that its change counts from is only metastable, 0.04 J/m² over one that has left the phase, in r²SCAN+rVV10.", "r²SCAN+rVV10": 3.71, "one-shot HSE06": 4.35, "HSE06": 4.25}], "agreement": {"margin": 0.05, "all methods": {"on_each_member's_sign": {"agree": 3, "disagree": 0}, "on_each_pair's_order": {"agree": 3, "disagree": 0}}, "one-shot HSE06 against r²SCAN+rVV10": {"on_each_member's_sign": {"agree": 3, "disagree": 0}, "on_each_pair's_order": {"agree": 3, "disagree": 0}, "mean_difference": 0.633, "mean_absolute_difference_as_percent_of_the_mean_size": 16.4, "mean_absolute_difference_in_changes_between_members_as_percent_of_their_mean_size": 3.8}, "HSE06 against r²SCAN+rVV10": {"on_each_member's_sign": {"agree": 3, "disagree": 0}, "on_each_pair's_order": {"agree": 3, "disagree": 0}, "mean_difference": 0.537, "mean_absolute_difference_as_percent_of_the_mean_size": 13.9, "mean_absolute_difference_in_changes_between_members_as_percent_of_their_mean_size": 3.8}}}, {"quantity": "the crystal's ionisation energy through the film's faces, as their mean, in eV", "methods_and_checks": ["Single points, in VASP unless another code is named, on r²SCAN+rVV10 structures that the learned potential PET-MAD searched, at 0 K with static nuclei. One-shot HSE06 is HSE06's energy and levels on r²SCAN+rVV10's orbitals, without self-consistency. The crystals' ionisation energies in HSE06, one-shot or self-consistent, against 9 from photoemission on oxides and GaN: 7% off on average (our mark is 10%), and 3 are too large in size; the changes between them are 71% off (mark 50%), and 24 of 27 go the right way. This missed our marks. A search with twice the effort, from another seed, found a lower form, by over 0.02 J/m², in 3 of 34 films with an ending or moved ions that keep their phase. The largest gain was 0.09 J/m², or 8% of their mean surface energy. The records give the forms so found, but a film with no such start may have missed as much. With hydrogen on the faces, the levels depend on which of several nearly tied arrangements is lowest. In 33 of our first 94 watered films with several forms, those within 0.1 eV of each other differed by over 0.5 eV in the vacuum's step, and by up to 1.9 eV, or 30% of an ionisation energy. One-shot gaps are wider than self-consistent ones by 10% in TiO2, 32% in CeO2, and within 5% of them in our other compounds that had both."], "members": [{"member": "HfO2", "note": "A film that we count as having left this phase is 0.07 J/m² lower in r²SCAN+rVV10. The first empty level of the film lies so near the vacuum's that it may be a state of the vacuum. The bare film that its change counts from is only metastable, 0.06 J/m² over one that has left the phase, in r²SCAN+rVV10.", "r²SCAN+rVV10": 4.27, "one-shot HSE06": 5.02, "HSE06": 4.95}, {"member": "ZrO2", "note": "The first empty level of the film lies so near the vacuum's that it may be a state of the vacuum. The bare film that its change counts from is only metastable, 0.03 J/m² over one that has left the phase, in r²SCAN+rVV10.", "r²SCAN+rVV10": 4.31, "one-shot HSE06": 5.06, "HSE06": 4.99}, {"member": "Hf0.5Zr0.5O2", "note": "The first empty level of the film lies so near the vacuum's that it may be a state of the vacuum. The bare film that its change counts from is only metastable, 0.04 J/m² over one that has left the phase, in r²SCAN+rVV10.", "r²SCAN+rVV10": 4.3, "one-shot HSE06": 5.05, "HSE06": 4.97}], "agreement": {"margin": 0.05, "all methods": {"on_each_member's_sign": {"agree": 3, "disagree": 0}, "on_each_pair's_order": {"agree": 0, "disagree": 0, "too_close_to_tell": 3}}, "one-shot HSE06 against r²SCAN+rVV10": {"on_each_member's_sign": {"agree": 3, "disagree": 0}, "on_each_pair's_order": {"agree": 0, "disagree": 0, "too_close_to_tell": 3}, "mean_difference": 0.75, "mean_absolute_difference_as_percent_of_the_mean_size": 17.5, "mean_absolute_difference_in_changes_between_members_as_percent_of_their_mean_size": null}, "HSE06 against r²SCAN+rVV10": {"on_each_member's_sign": {"agree": 3, "disagree": 0}, "on_each_pair's_order": {"agree": 0, "disagree": 0, "too_close_to_tell": 3}, "mean_difference": 0.677, "mean_absolute_difference_as_percent_of_the_mean_size": 15.8, "mean_absolute_difference_in_changes_between_members_as_percent_of_their_mean_size": null}}}, {"quantity": "the energy of the change from the bare film, against free NH3 at 0 K, in eV for each (NH3 taken up)", "methods_and_checks": ["Single points, in VASP unless another code is named, on r²SCAN+rVV10 structures that the learned potential PET-MAD searched, at 0 K with static nuclei. One-shot HSE06 is HSE06's energy and levels on r²SCAN+rVV10's orbitals, without self-consistency. r²SCAN+rVV10's adsorption energies of water, with no vibrations, against 10 heats measured on oxides' powders: 39% off on average (our mark is 25%), and 10 are too large in size; the changes between them are 59% off (mark 50%), and 26 of 33 go the right way. This missed our marks. r²SCAN+rVV10's adsorption energies of water and ammonia, with no vibrations, against 6 from thermal desorption off single faces of TiO2 and MgO: 24% off on average (our mark is 25%), and 5 are too large in size; the changes between them are 40% off (mark 50%), and 6 of 6 go the right way. This met our marks. r²SCAN+rVV10's surface energies with water, against 7 measured on powders: 62% off on average (our mark is 25%), and 0 are too large in size; the changes between them are 92% off (mark 50%), and 13 of 17 go the right way. This missed our marks. A search with twice the effort, from another seed, found a lower form, by over 0.02 J/m², in 3 of 34 films with an ending or moved ions that keep their phase. The largest gain was 0.09 J/m², or 8% of their mean surface energy. The records give the forms so found, but a film with no such start may have missed as much."], "members": [{"member": "HfO2", "note": "A film that we count as having left this phase is 0.07 J/m² lower in r²SCAN+rVV10. The first empty level of the film lies so near the vacuum's that it may be a state of the vacuum. The bare film that its change counts from is only metastable, 0.06 J/m² over one that has left the phase, in r²SCAN+rVV10.", "r²SCAN+rVV10": -1.08, "r²SCAN": -0.903, "PBEsol": -0.913, "LDA": -1.296, "one-shot HSE06": -0.726, "HSE06": -0.728}, {"member": "ZrO2", "note": "The first empty level of the film lies so near the vacuum's that it may be a state of the vacuum. The bare film that its change counts from is only metastable, 0.03 J/m² over one that has left the phase, in r²SCAN+rVV10.", "r²SCAN+rVV10": -0.999, "r²SCAN": -0.822, "PBEsol": -0.841, "LDA": -1.23, "one-shot HSE06": -0.65, "HSE06": -0.653}, {"member": "Hf0.5Zr0.5O2", "note": "The first empty level of the film lies so near the vacuum's that it may be a state of the vacuum. The bare film that its change counts from is only metastable, 0.04 J/m² over one that has left the phase, in r²SCAN+rVV10.", "r²SCAN+rVV10": -1.035, "r²SCAN": -0.855, "PBEsol": -0.876, "LDA": -1.268, "one-shot HSE06": -0.678, "HSE06": -0.68}], "agreement": {"margin": 0.03, "all methods": {"on_each_member's_sign": {"agree": 3, "disagree": 0}, "on_each_pair's_order": {"agree": 1, "disagree": 0, "too_close_to_tell": 2}}, "r²SCAN against r²SCAN+rVV10": {"on_each_member's_sign": {"agree": 3, "disagree": 0}, "on_each_pair's_order": {"agree": 3, "disagree": 0}, "mean_difference": 0.178, "mean_absolute_difference_as_percent_of_the_mean_size": 17.1, "mean_absolute_difference_in_changes_between_members_as_percent_of_their_mean_size": 3.7}, "PBEsol against r²SCAN+rVV10": {"on_each_member's_sign": {"agree": 3, "disagree": 0}, "on_each_pair's_order": {"agree": 3, "disagree": 0}, "mean_difference": 0.161, "mean_absolute_difference_as_percent_of_the_mean_size": 15.5, "mean_absolute_difference_in_changes_between_members_as_percent_of_their_mean_size": 11.1}, "LDA against r²SCAN+rVV10": {"on_each_member's_sign": {"agree": 3, "disagree": 0}, "on_each_pair's_order": {"agree": 2, "disagree": 0, "too_close_to_tell": 1}, "mean_difference": -0.227, "mean_absolute_difference_as_percent_of_the_mean_size": 21.8, "mean_absolute_difference_in_changes_between_members_as_percent_of_their_mean_size": 21.0}, "one-shot HSE06 against r²SCAN+rVV10": {"on_each_member's_sign": {"agree": 3, "disagree": 0}, "on_each_pair's_order": {"agree": 2, "disagree": 0, "too_close_to_tell": 1}, "mean_difference": 0.353, "mean_absolute_difference_as_percent_of_the_mean_size": 34.0, "mean_absolute_difference_in_changes_between_members_as_percent_of_their_mean_size": 9.9}, "HSE06 against r²SCAN+rVV10": {"on_each_member's_sign": {"agree": 3, "disagree": 0}, "on_each_pair's_order": {"agree": 2, "disagree": 0, "too_close_to_tell": 1}, "mean_difference": 0.351, "mean_absolute_difference_as_percent_of_the_mean_size": 33.8, "mean_absolute_difference_in_changes_between_members_as_percent_of_their_mean_size": 11.1}}}, {"quantity": "the mean surface stress, in N/m", "methods_and_checks": ["Single points, in VASP unless another code is named, on r²SCAN+rVV10 structures that the learned potential PET-MAD searched, at 0 K with static nuclei. One-shot HSE06 is HSE06's energy and levels on r²SCAN+rVV10's orbitals, without self-consistency. It hasn't been checked against measurements. A search with twice the effort, from another seed, found a lower form, by over 0.02 J/m², in 3 of 34 films with an ending or moved ions that keep their phase. The largest gain was 0.09 J/m², or 8% of their mean surface energy. The records give the forms so found, but a film with no such start may have missed as much."], "members": [{"member": "HfO2", "note": "A film that we count as having left this phase is 0.07 J/m² lower in r²SCAN+rVV10. The first empty level of the film lies so near the vacuum's that it may be a state of the vacuum. The bare film that its change counts from is only metastable, 0.06 J/m² over one that has left the phase, in r²SCAN+rVV10.", "r²SCAN+rVV10": -0.87}, {"member": "ZrO2", "note": "The first empty level of the film lies so near the vacuum's that it may be a state of the vacuum. The bare film that its change counts from is only metastable, 0.03 J/m² over one that has left the phase, in r²SCAN+rVV10.", "r²SCAN+rVV10": -0.76}, {"member": "Hf0.5Zr0.5O2", "note": "The first empty level of the film lies so near the vacuum's that it may be a state of the vacuum. The bare film that its change counts from is only metastable, 0.04 J/m² over one that has left the phase, in r²SCAN+rVV10.", "r²SCAN+rVV10": -0.81}]}, {"quantity": "the polar shift in the film's middle, as a percentage of the crystal's", "methods_and_checks": ["Single points, in VASP unless another code is named, on r²SCAN+rVV10 structures that the learned potential PET-MAD searched, at 0 K with static nuclei. One-shot HSE06 is HSE06's energy and levels on r²SCAN+rVV10's orbitals, without self-consistency. It hasn't been checked against measurements. A search with twice the effort, from another seed, found a lower form, by over 0.02 J/m², in 3 of 34 films with an ending or moved ions that keep their phase. The largest gain was 0.09 J/m², or 8% of their mean surface energy. The records give the forms so found, but a film with no such start may have missed as much. With hydrogen on the faces, the levels depend on which of several nearly tied arrangements is lowest. In 33 of our first 94 watered films with several forms, those within 0.1 eV of each other differed by over 0.5 eV in the vacuum's step, and by up to 1.9 eV, or 30% of an ionisation energy."], "members": [{"member": "HfO2", "note": "A film that we count as having left this phase is 0.07 J/m² lower in r²SCAN+rVV10. The first empty level of the film lies so near the vacuum's that it may be a state of the vacuum. The bare film that its change counts from is only metastable, 0.06 J/m² over one that has left the phase, in r²SCAN+rVV10.", "r²SCAN+rVV10": 85.0}, {"member": "ZrO2", "note": "The first empty level of the film lies so near the vacuum's that it may be a state of the vacuum. The bare film that its change counts from is only metastable, 0.03 J/m² over one that has left the phase, in r²SCAN+rVV10.", "r²SCAN+rVV10": 84.0}, {"member": "Hf0.5Zr0.5O2", "note": "The first empty level of the film lies so near the vacuum's that it may be a state of the vacuum. The bare film that its change counts from is only metastable, 0.04 J/m² over one that has left the phase, in r²SCAN+rVV10.", "r²SCAN+rVV10": 87.0}]}]}